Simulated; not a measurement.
{"formula": "La2NiTiO6", "space_group": "R-3", "property": "relaxed structure and formation energy", "method": {"name": "r²SCAN+U (U = 2.4 eV on Ni and 1.4 eV on Ti)", "program": "dft", "known_error": "On oxides and halides with a U in our tests, it missed measured formation enthalpies by 0.03 eV per atom and volumes by 1% on average. Its competing phases and elements may have used any of our builds. Put on one zero, their energies agreed within 0.13 meV per atom in nine of ten, but about one magnetic run in fifty ended in another state."}, "notes": ["A learned potential took the relaxation's first steps, and DFT finished it. No distortion of lower symmetry was looked for, except any that an order of spins or orbitals brings, so the crystal may be unstable against one.", "The hull is built from a list of measured and predicted phases of these elements, in the same method. Most of those were relaxed by a learned potential and then loosely by DFT, which in a few left the potential's cell as it was.", "The energies of the metals with a U, and of O₂, F₂ and Cl₂, each have a shift that is fitted to measured formation enthalpies.", "Through its 9 O, La shares faces with 1 Ni and 1 Ti, edges with 6 La, 3 Ni and 3 Ti, and corners with 6 La. Through its 6 O, Ni shares faces with 2 La, edges with 6 La, and corners with 6 Ti. Through its 6 O, Ti shares faces with 2 La, edges with 6 La, and corners with 6 Ni.", "The formation energy is relative to double hcp La, Ni's fitted energy, Ti's fitted energy and O₂'s fitted energy.", "Its gap is called direct or indirect in the zone of the magnetic cell, which is twice as large as the crystal's primitive cell and folds its bands.", "In our tests on oxides of divalent Mn or Ni, the gap in r²SCAN with a U was mostly too narrow, by up to 1.8 eV.", "r²SCAN+U can choose the wrong magnetic order, or give one to a crystal that really has none."], "values": {"formation_energy_eV_per_atom": -3.243, "energy_above_hull_meV_per_atom": 7, "band_gap_eV": 3.47, "gap_is_direct": true, "least_direct_gap_eV": 3.47, "density_g_per_cm3": 6.59, "volume_Å3_per_atom": 12.11, "magnetic_order": "antiferromagnetic", "kind_of_order_is_decided_in_this_method": true, "net_moment_μB_per_formula_unit": 0.0, "dimensions_of_bonding": 3, "is_polar": false, "nearest_neighbours_Å": {"Ti–O": 1.95, "Ni–O": 2.05, "La–O": 2.4}, "neighbours": {"La": "9 O (3 at 2.40, 3 at 2.78 and 3 at 2.79 Å) [3 more O at 3.20 Å]", "Ni": "6 O at 2.05 Å [NiO₆ octahedron]", "Ti": "6 O at 1.95 Å [TiO₆ octahedron]", "O": "1 Ti at 1.95 Å, 1 Ni at 2.05 Å (Ti–O–Ni 157°) and 3 La (1 at 2.40, 1 at 2.78 and 1 at 2.79 Å)"}, "shortest_distances_of_other_pairs_Å": {"La–Ni": 3.34, "La–Ti": 3.36, "La–La": 3.92, "Ni–Ti": 3.93}, "lowest_mixture_of_other_formulas": [{"formula": "La2TiO5", "space_group": "Pnma", "share_of_atoms": 0.8, "formation_energy_eV_per_atom": -3.719, "structure_is_from": "the Materials Project"}, {"formula": "NiO", "space_group": "Fm-3m", "share_of_atoms": 0.2, "formation_energy_eV_per_atom": -1.234, "structure_is_from": "the Materials Project"}], "energy_above_that_mixture_meV_per_atom": -21}, "structure": {"cell": {"a": 5.596, "c": 13.395}, "sites": [["La", "6c", 0, 0, 0.2493], ["Ni", "3a", 0, 0, 0], ["Ti", "3b", 0, 0, 0.5], ["O", "18f", 0.0106, 0.4341, 0.2488]], "relaxed_in": "r²SCAN+U (U = 2.4 eV on Ni and 1.4 eV on Ti)", "before_relaxation": {"source": "a calculated one from the Alexandria database", "space_group": "R-3", "cell": {"a": 5.633, "c": 13.464}, "sites": [["La", "6c", 0, 0, 0.2494], ["Ni", "3a", 0, 0, 0], ["Ti", "3b", 0, 0, 0.5], ["O", "18f", 0.0112, 0.4299, 0.2489]]}}, "notes_on_the_results": {"notes": ["The crystal lies 7 meV per atom above another structure of this formula, one from the Materials Project in space group P2_1/c. That structure has a formation energy of −3.249 eV per atom and 12.2 Å³ per atom, and is listed with 20 atoms in its primitive cell. On its own mesh of k-points, that structure's gap is 3.2 eV in r²SCAN+U (a full calculation may find another magnetic order, and a gap that differs by about 1 eV).", "Occupations of the d shells' natural orbitals, out of 1 for each spin, with U = 2.4 eV on Ni and 1.4 eV on Ti: Ni, majority 0.99 × 5 and minority 0.99 × 3, 0.15 × 2; Ti, 0.30 × 2, 0.17 × 3 in both spins."]}, "run_times": {"relaxation_and_ground_state": ["The learned potential PET-OMat, first guess at the structure, which DFT may not use (10 atoms): 11 s on 4 vCPUs (Intel Xeon).", "r²SCAN+U single point, 5 runs: from 6 s (10 atoms, 4×4×4 k-mesh, light settings) to 23 s (10 atoms, 7×7×7 k-mesh, spin-polarised) on 4 vCPUs (AMD EPYC), summing to 63 s.", "r²SCAN+U single point, 4 runs (spin-polarised): from 11 s (20 atoms, 32 k-points, light settings) to 39 s (20 atoms, 200 k-points) on 16 vCPUs (AMD EPYC), summing to 72 s.", "r²SCAN+U relaxation (10 atoms, 80 k-points, spin-polarised, 6 steps): 11 s on 16 vCPUs (AMD EPYC).", "r²SCAN+U single point with band energies, 2 runs (20 atoms, 200 k-points, spin-polarised): 38 s (bands at 29 k-points) and 53 s (bands at 132 k-points) on 16 vCPUs (AMD EPYC).", "Together these used 51 vCPU-minutes."]}}